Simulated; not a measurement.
{"formula": "Cu2CdGeTe2S2", "space_group": "C2", "property": "point defect", "of": {"defect": "Cd vacancy"}, "method": {"name": "HSE06 supercell at one k-point, with the atoms held where r²SCAN left them after a search in PBEsol, and corrected for its size", "program": "VASP 6.6.1, with our DFT code for the band gap and the permittivities, and pydefect 0.10.1 for the correction"}, "notes": ["Charges from +2 to −2 were calculated, in a supercell of 48 atoms whose images lie 10.8 Å apart. There, at one mean-value k-point, away from Γ, VASP relaxed 17 defect structures with PBEsol, and then, with r²SCAN, the best at each charge that the defect held. A relaxation stops, often at its first step in the second functional, once it is predicted to gain under 4 meV more in the first or 8 meV in the second, and that gain is counted. One that runs out of steps may have up to 50 meV left. The size correction (after Kumagai and Oba) uses a static permittivity of 12.1 to 13.6 by axis, from our DFT code's perturbation theory with r²SCAN. That functional gives this crystal a direct gap of only 0.41 eV, so the permittivity is a rough one, from a coarse k-mesh that avoids the points of high symmetry.", "At a charge of 0 or above, the vacancy's holes can bond the anions around it in many ways. So further starting structures brought those anions together, or moved one towards the empty site. The most promising new structures, if any, were also relaxed in r²SCAN, and count where it finds them clearly lower. A still lower one isn't ruled out.", "The remaining notes are on the crystal's structure and ground state.", "r²SCAN puts Cu's and Ag's filled d levels too high, so such a compound's gap is typically 0.6 to 1.1 eV too narrow, and can close."], "caution": "Some of these results are doubtful; see the notes after them.", "values": {"host_band_gap_eV": 1.04, "stable_charges": [0, -1, -2], "transition_levels": [{"charges": "0/-1", "above_valence_band_eV": null, "below_conduction_band_eV": null}, {"charges": "-1/-2", "above_valence_band_eV": null, "below_conduction_band_eV": null}]}, "structure": {"cell": {"a": 12.505, "b": 5.831, "c": 5.839, "beta": 116.08}, "sites": [["Cu", "4c", 0.2502, 0, 0.3031], ["Cd", "2a", 0, 0.479, 0], ["Ge", "2b", 0, 0.0397, 0.5], ["Te", "4c", 0.142, 0.7794, 0.8721], ["S", "4c", 0.1306, 0.2427, 0.3984]], "relaxed_in": "r²SCAN", "starting_structure": "a calculated one from the Open Quantum Materials Database"}, "ground_state": {"method": "r²SCAN", "program": "our DFT code", "energy_above_hull_meV_per_atom": 41, "magnetic_order": "none"}, "notes_on_the_results": {"notes": ["VASP then ran HSE06 on three of the defect's structures and on the perfect cell, with the atoms held. Those are the states that were stable in r²SCAN or might become so, and the hybrid hasn't tested any other charge. The valence-band top is the perfect cell's highest level, moved by r²SCAN's step from its k-point to the true top, and the gap of 1.0 eV is HSE06's by our DFT code. These values leave out spin–orbit coupling, which narrows the ground state's gap by 0.05 eV.", "A carrier is widely spread in the hybrid. In so small a cell its exchange with itself and the size correction then make its level too deep, so that isn't settled. In our tests such acceptors came out 0.15 to 0.35 eV deeper than measured.", "As the Fermi level rises through the gap, the defect's charge goes from 0 to −1, then −2. (0/−1) isn't settled, and came out 0.15 eV above the valence-band top and 0.90 eV below the conduction-band bottom. (−1/−2) isn't settled, and came out 0.51 eV above the valence-band top and 0.54 eV below the conduction-band bottom. No positive state was found to be stable in the gap.", "Counting from the valence-band top, the study from r²SCAN's energies, in the same gap, has (0/−1) at 0.07 eV; (−1/−2) shallow, about 0.14 eV from the valence-band top by a hydrogen-like model.", "At a charge of −2, its 2 nearest S (at first 2.58 Å away) move about 0.05 Å inwards, and its 2 nearest Te (at first 2.82 Å away) move about 0.25 Å inwards. At a charge of −1, with one unpaired electron and 40% of the atoms' spin on two Te, its 2 nearest S (at first 2.58 Å away) move about 0.05 Å inwards, and its 2 nearest Te (at first 2.82 Å away) move about 0.35 Å inwards. At a charge of 0, its 2 nearest S (at first 2.58 Å away) move about 0.05 Å inwards, and its 2 nearest Te (at first 2.82 Å away) move about 0.45 Å inwards.", "At a charge of 0 and −1 a carrier has a wide orbital, which in so small a cell gains up to 0.11 eV too much by exchange with itself, so it may be bound that much less."], "on_the_method": {"known_error": "This sort of defect wasn't checked systematically, but donors' levels deeper than 0.1 eV were 0.3 eV from measured ones on average, and anion vacancies' 0.5 eV."}}, "run_times": {"this_property": ["Our DFT code, r²SCAN single point (8 atoms, 48 k-points): 9 s on 4 vCPUs (AMD EPYC).", "Our DFT code, HSE06 single point with band energies (8 atoms, 75 k-points, bands at 1 k-point): 76 s on 16 vCPUs (AMD EPYC).", "Our DFT code, r²SCAN single point with band energies (8 atoms, 5×5×5 k-mesh, bands at 4 k-points): 16 s on 4 vCPUs (AMD EPYC).", "Our DFT code, r²SCAN DFPT permittivity and Born charges with their ground state (8 atoms, 48 k-points): 2.9 min on 16 vCPUs (AMD EPYC).", "Our DFT code, r²SCAN DFPT Γ-point phonons with their ground state (8 atoms, 48 k-points): 14 min on 16 vCPUs (AMD EPYC).", "pydefect, finite-size charge corrections, 13 runs: 2 to 4 s each on 4 vCPUs (AMD EPYC), summing to 34 s.", "Its runs, timed or not, include those on the perfect crystal, and the semilocal search for the defect's structures."]}}